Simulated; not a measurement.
{"formula": "PtSnTe", "space_group": "Pca2_1", "property": "effective masses", "method": {"name": "r²SCAN without spin–orbit coupling or phonons, as the bare bands' conductivity masses, averaged over each edge's carriers at 300 K", "program": "The DFT code and BoltzTraP2 26.3.1", "known_error": "Our tests don't cover masses that fail their checks, or that are from a gap under 0.1 eV."}, "notes": ["Carrier masses, by BoltzTraP2 on the DFT code's bands in r²SCAN without spin–orbit coupling, whose gap is 0.06 eV. They are averaged over the carriers in all of a band edge's valleys at 300 K, with one relaxation time. Below, k is in the reciprocal axes of the conventional cell. The figures in these notes are only a guide, and aren't given as values."], "caution": "Some of these results are doubtful; see the notes after them.", "structure": {"cell": {"a": 6.542, "b": 6.567, "c": 6.528}, "sites": [["Pt", "4a", 0.0043, 0.2452, 0], ["Sn", "4a", 0.1286, 0.1189, 0.37], ["Te", "4a", 0.1247, 0.6287, 0.1229]], "relaxed_in": "r²SCAN", "starting_structure": "a calculated one from the Materials Cloud three-dimensional crystals database, as copied in the data set Massive Atomic Diversity"}, "values": {"electron_mass_mₑ": null, "hole_mass_mₑ": null}, "ground_state": {"method": "r²SCAN", "program": "dft", "energy_above_hull_meV_per_atom": 0, "magnetic_order": "none"}, "notes_on_the_results": {"notes": ["Electrons, whose edge lies at a point near k = (0, 0.07, 0): 0.28 mₑ along a, 0.46 along c and 1.05 along b, with a harmonic mean of 0.45. Their density-of-states mass, with all bands and valleys, is 0.66 mₑ. At the edge's own wavevector, the next band lies 0.31 eV higher. Among the states within 0.1 eV of the edge, that vertical distance falls to about 0.16 eV.", "Holes, whose edge lies at a point near k = (0.31, 0.31, 0): 0.19 mₑ along b, 0.27 along a and 0.45 along c, with a harmonic mean of 0.26. Their density-of-states mass, with all bands and valleys, is 0.86 mₑ. At the edge's own wavevector, the next band lies 0.78 eV lower. Among the states within 0.1 eV of the edge, that vertical distance falls to about 0.48 eV.", "With a gap under 0.1 eV the masses are unsure, since a slight error in the levels could close it, or change a light mass greatly.", "The remaining notes are on the crystal's structure and ground state.", "Without spin–orbit coupling, a narrow gap in r²SCAN of a compound of Sb, Te, Hg or Tl can be too wide as well as too narrow."]}, "run_times": {"this_property": ["r²SCAN single point with band energies, 2 runs (12 atoms, 96 k-points): 22 s (bands at 2 k-points) and 36 s (bands at 45 k-points) on 4 vCPUs (AMD EPYC).", "r²SCAN single point with band energies, 5 runs (12 atoms, 96 k-points): from 31 s (bands at 259 k-points) to 41 s (bands at 320 k-points) on 16 vCPUs (AMD EPYC), summing to 2.9 min.", "BoltzTraP2, band interpolation and Boltzmann transport (12 atoms, 6 bands, 783 irreducible k-points): 22 s on 4 vCPUs (AMD EPYC).", "Together these used 52 vCPU-minutes."]}}